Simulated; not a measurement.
{"material": "amorphous Si₀.₅Zr₀.₅O₁.₄₅N₀.₃₆ on InAs", "family": "amorphous insulators on silicon, germanium and other cubic channels", "design": {"channel": "InAs", "host": "Zr", "guest": "Si", "share": 0.5, "nitrogen": 0.2}, "what": "one cell of amorphous Si₀.₅Zr₀.₅O₁.₄₅N₀.₃₆", "formula": "Zr19N14O55Si19", "method": "Quenched from the melt with the learned potential PET-MAD, which also gave the vibrations, and relaxed with its cell in r²SCAN (our DFT code). The gap with vibrations is from one snapshot, so its difference from the gap at rest is noisy. A gap is at Γ. It passes over one filled level for every 20 anions, and up to as many empty ones that are spread over fewer than ten atoms. The optical permittivity is from r²SCAN in VASP.", "check_against_measurements": {"summary": "This method failed its check, against internal photoemission from one group on 12 channels and photoemission from seven groups on silicon. Between channels, a change in the insulator's conduction edge over the channel's valence edge was 0.68 eV off (root mean square), where 0.5 was allowed and predicting no change gives 0.70. A change of insulator was 0.69 eV off for electrons, against 0.64, and 0.87 for holes, against 0.92. Without silica, both were about twice as far off as predicting no change. Against internal photoemission, the conduction edges of insulators other than silica lay 0.5 eV too low on silicon, on average, and 0.5 eV too high on germanium. Barriers for holes were 0.7 eV too high on average, and Al₂O₃'s and HfO₂'s on silicon 0.9 to 2.3 eV too high. Nine of the alloy channels weren't compared, SiGe among them. The channel's gap, which the barrier for electrons subtracts, is unchecked, as are the density, the permittivity and the bonds.", "properties": {}}, "caveats": ["By our own rule, a cell is partly crystallised if its cations' strongest Bragg peak is over half a perfect crystal's. Glassy ones have 0.15 to 0.4 of it, and some lie between.", "The hybrid's gaps of these glasses can miss those of real films by about 2 eV either way. Silica's is 9.9 eV against a measured 8.9 (Afanas'ev and Stesmans, 2000)."], "quench_ps": 14.1, "partly_crystallised": false, "density_g_cm3": 3.921, "optical_permittivity_zz": 3.686, "gap_ev": {"r2scan": 3.845, "hse06": 4.823, "dielectric_dependent_pbe0": 5.657, "dielectric_dependent_pbe0_with_vibrations": 5.684}, "cations": {"Si": {"anions_around": 4.053, "median_bond_angstrom": 1.656}, "Zr": {"anions_around": 6.105, "median_bond_angstrom": 2.129}}, "largest_force_left_ev_angstrom": 0.047, "structure_from_learned_potential": {"lattice_angstrom": [[11.269, 0.0, 0.0], [0.0, 11.269, 0.0], [0.0, 0.0, 11.269]], "sites_fractional": [["O", 0.2015, 0.5394, 0.7704], ["O", 0.9936, 0.1933, 0.932], ["O", 0.5739, 0.5969, 0.9819], ["O", 0.5794, 0.0505, 0.8716], ["N", 0.6184, 0.7365, 0.7965], ["O", 0.6449, 0.8474, 0.5021], ["Si", 0.9716, 0.8819, 0.5609], ["Si", 0.6059, 0.414, 0.3337], ["Zr", 0.3728, 0.0237, 0.3495], ["Si", 0.2031, 0.5907, 0.1027], ["Si", 0.0454, 0.0988, 0.6695], ["Si", 0.3593, 0.7389, 0.3056], ["Zr", 0.368, 0.3513, 0.9064], ["N", 0.8644, 0.8314, 0.6547], ["O", 0.8921, 0.8391, 0.0979], ["O", 0.3696, 0.873, 0.2477], ["Si", 0.8951, 0.9793, 0.0919], ["O", 0.1471, 0.3713, 0.5798], ["O", 0.9934, 0.1683, 0.5551], ["Zr", 0.8115, 0.2156, 0.2332], ["O", 0.16, 0.8089, 0.7719], ["O", 0.7621, 0.1904, 0.8261], ["Zr", 0.2604, 0.8817, 0.5835], ["Si", 0.9332, 0.1179, 0.4366], ["O", 0.3228, 0.3141, 0.7283], ["O", 0.7987, 0.3958, 0.961], ["N", 0.4654, 0.6821, 0.4049], ["O", 0.792, 0.143, 0.4065], ["N", 0.5578, 0.9913, 0.2945], ["Zr", 0.0897, 0.6488, 0.8338], ["Zr", 0.9055, 0.4973, 0.0502], ["Si", 0.2467, 0.4109, 0.4911], ["O", 0.9907, 0.7583, 0.285], ["Zr", 0.8359, 0.4535, 0.7978], ["O", 0.8485, 0.0223, 0.9642], ["N", 0.3663, 0.1614, 0.9134], ["N", 0.3464, 0.0338, 0.5288], ["O", 0.4657, 0.701, 0.1833], ["Si", 0.0997, 0.1113, 0.2251], ["O", 0.2695, 0.556, 0.4976], ["O", 0.3827, 0.3412, 0.4945], ["N", 0.5377, 0.2111, 0.7012], ["Zr", 0.7089, 0.96, 0.3694], ["Zr", 0.1074, 0.6764, 0.3835], ["O", 0.1994, 0.9687, 0.9429], ["O", 0.9046, 0.3559, 0.1778], ["O", 0.662, 0.5386, 0.2863], ["O", 0.0278, 0.0285, 0.1268], ["Si", 0.8672, 0.7511, 0.2103], ["O", 0.3522, 0.7641, 0.8859], ["O", 0.4652, 0.4719, 0.8172], ["Si", 0.5258, 0.2533, 0.1659], ["O", 0.6896, 0.0274, 0.6754], ["O", 0.9395, 0.6009, 0.7105], ["Zr", 0.1228, 0.3711, 0.7572], ["N", 0.2296, 0.3595, 0.347], ["O", 0.1427, 0.6756, 0.0054], ["O", 0.6594, 0.8016, 0.0315], ["O", 0.1549, 0.1579, 0.7393], ["N", 0.6491, 0.2947, 0.2439], ["O", 0.1935, 0.3272, 0.9238], ["Si", 0.8981, 0.6872, 0.6036], ["N", 0.9968, 0.1814, 0.3152], ["O", 0.9529, 0.3395, 0.7324], ["O", 0.8025, 0.6264, 0.921], ["O", 0.8526, 0.6188, 0.1631], ["O", 0.0386, 0.5101, 0.3805], ["Si", 0.4788, 0.0781, 0.9711], ["Zr", 0.4877, 0.5349, 0.1235], ["Zr", 0.4559, 0.6512, 0.7902], ["Zr", 0.5394, 0.3895, 0.6404], ["N", 0.2606, 0.785, 0.4259], ["O", 0.2462, 0.6549, 0.2319], ["Si", 0.2638, 0.8752, 0.8535], ["Zr", 0.5387, 0.8682, 0.1473], ["O", 0.2033, 0.0487, 0.2973], ["Si", 0.387, 0.6443, 0.5271], ["O", 0.0983, 0.4948, 0.1375], ["Si", 0.3745, 0.3318, 0.3418], ["O", 0.4417, 0.9528, 0.0289], ["O", 0.475, 0.5628, 0.6113], ["O", 0.0068, 0.498, 0.9003], ["Si", 0.6753, 0.6942, 0.9351], ["O", 0.3303, 0.9596, 0.7525], ["O", 0.4188, 0.2077, 0.2715], ["Si", 0.8843, 0.1259, 0.8698], ["O", 0.3223, 0.5228, 0.0506], ["N", 0.7417, 0.7968, 0.288], ["O", 0.0839, 0.9677, 0.6084], ["O", 0.8043, 0.0395, 0.1901], ["O", 0.6894, 0.4383, 0.7063], ["O", 0.5524, 0.139, 0.0838], ["O", 0.3692, 0.741, 0.6385], ["Zr", 0.0655, 0.3787, 0.2744], ["O", 0.7857, 0.6389, 0.5275], ["O", 0.9217, 0.9698, 0.4524], ["O", 0.4809, 0.3479, 0.0632], ["Zr", 0.6878, 0.8553, 0.6741], ["Zr", 0.6591, 0.6785, 0.4036], ["Si", 0.6432, 0.1286, 0.7666], ["N", 0.4635, 0.4326, 0.2828], ["N", 0.024, 0.7437, 0.5319], ["O", 0.9388, 0.0598, 0.7538], ["Zr", 0.365, 0.1399, 0.703], ["O", 0.619, 0.3937, 0.4732], ["O", 0.1559, 0.2116, 0.1366], ["Zr", 0.1665, 0.1457, 0.9643]]}, "structure_after_r2scan": {"lattice_angstrom": [[11.074, -0.06, 0.073], [-0.06, 11.319, -0.366], [0.073, -0.366, 11.306]], "sites_fractional": [["O", 0.2339, 0.5499, 0.785], ["O", 0.9726, 0.2085, 0.9565], ["O", 0.5581, 0.6239, 0.9559], ["O", 0.5573, 0.0566, 0.8669], ["N", 0.5879, 0.762, 0.7859], ["O", 0.6509, 0.8299, 0.4958], ["Si", 0.9656, 0.8921, 0.5628], ["Si", 0.6181, 0.4109, 0.3088], ["Zr", 0.3546, 0.997, 0.3638], ["Si", 0.2217, 0.5686, 0.1132], ["Si", 0.03, 0.1128, 0.6787], ["Si", 0.3705, 0.73, 0.3027], ["Zr", 0.3726, 0.3587, 0.9023], ["N", 0.8627, 0.8365, 0.6568], ["O", 0.9001, 0.821, 0.0911], ["O", 0.3502, 0.8537, 0.232], ["Si", 0.8823, 0.9597, 0.0901], ["O", 0.1554, 0.3853, 0.5842], ["O", 0.9685, 0.1753, 0.5697], ["Zr", 0.8258, 0.1894, 0.2285], ["O", 0.1389, 0.8219, 0.7746], ["O", 0.7461, 0.1893, 0.8526], ["Zr", 0.2433, 0.8757, 0.593], ["Si", 0.9212, 0.1186, 0.4453], ["O", 0.3163, 0.3144, 0.7325], ["O", 0.7974, 0.426, 0.9499], ["N", 0.4737, 0.6722, 0.4014], ["O", 0.7819, 0.1354, 0.4007], ["N", 0.5485, 0.9599, 0.2964], ["Zr", 0.1211, 0.6613, 0.858], ["Zr", 0.934, 0.4567, 0.0492], ["Si", 0.2562, 0.4197, 0.4931], ["O", 0.0093, 0.7443, 0.2729], ["Zr", 0.8414, 0.4882, 0.7924], ["O", 0.8419, 0.0146, 0.9688], ["N", 0.3527, 0.1738, 0.9219], ["N", 0.329, 0.029, 0.5464], ["O", 0.4746, 0.695, 0.1802], ["Si", 0.0953, 0.1003, 0.2339], ["O", 0.2703, 0.5649, 0.4971], ["O", 0.3986, 0.359, 0.4961], ["N", 0.5324, 0.2229, 0.7096], ["Zr", 0.708, 0.9369, 0.3595], ["Zr", 0.1164, 0.6753, 0.3837], ["O", 0.1774, 0.9868, 0.9475], ["O", 0.9244, 0.3301, 0.1751], ["O", 0.6475, 0.5342, 0.2418], ["O", 0.0029, 0.0341, 0.136], ["Si", 0.8833, 0.7311, 0.2006], ["O", 0.3146, 0.7678, 0.8879], ["O", 0.474, 0.4737, 0.8053], ["Si", 0.5508, 0.2793, 0.1413], ["O", 0.6825, 0.0349, 0.6749], ["O", 0.9689, 0.6146, 0.7091], ["Zr", 0.126, 0.3842, 0.7603], ["N", 0.239, 0.3546, 0.3539], ["O", 0.1609, 0.6608, 0.0319], ["O", 0.654, 0.8208, 0.0224], ["O", 0.1429, 0.1729, 0.7474], ["N", 0.6813, 0.2949, 0.2226], ["O", 0.1898, 0.3403, 0.9299], ["Si", 0.915, 0.695, 0.6093], ["N", 0.997, 0.1787, 0.331], ["O", 0.9547, 0.3529, 0.7399], ["O", 0.7846, 0.6564, 0.8739], ["O", 0.8773, 0.5982, 0.1395], ["O", 0.0412, 0.5113, 0.3853], ["Si", 0.4592, 0.084, 0.973], ["Zr", 0.5256, 0.5428, 0.1003], ["Zr", 0.4352, 0.6537, 0.7878], ["Zr", 0.5429, 0.3975, 0.6457], ["N", 0.2738, 0.7918, 0.426], ["O", 0.2619, 0.6308, 0.2452], ["Si", 0.2453, 0.8909, 0.8577], ["Zr", 0.514, 0.8711, 0.1352], ["O", 0.1845, 0.0231, 0.3025], ["Si", 0.3939, 0.6485, 0.5259], ["O", 0.1201, 0.4687, 0.1432], ["Si", 0.3804, 0.3022, 0.3514], ["O", 0.4178, 0.9598, 0.0214], ["O", 0.4774, 0.5702, 0.6122], ["O", 0.0187, 0.5132, 0.8985], ["Si", 0.6618, 0.7223, 0.9107], ["O", 0.3207, 0.9637, 0.7608], ["O", 0.4011, 0.1645, 0.336], ["Si", 0.871, 0.1279, 0.8885], ["O", 0.3442, 0.5076, 0.0514], ["N", 0.7608, 0.767, 0.2905], ["O", 0.0741, 0.9842, 0.6126], ["O", 0.7845, 0.0096, 0.1916], ["O", 0.7039, 0.438, 0.6891], ["O", 0.5286, 0.1457, 0.0913], ["O", 0.3629, 0.7446, 0.6393], ["Zr", 0.0729, 0.3701, 0.2865], ["O", 0.8055, 0.6352, 0.5301], ["O", 0.9123, 0.9711, 0.4557], ["O", 0.5307, 0.3614, 0.0281], ["Zr", 0.6811, 0.862, 0.6686], ["Zr", 0.6713, 0.6555, 0.4069], ["Si", 0.6326, 0.1354, 0.7728], ["N", 0.4745, 0.3685, 0.2535], ["N", 0.0359, 0.7614, 0.531], ["O", 0.9284, 0.0697, 0.7672], ["Zr", 0.3565, 0.138, 0.7054], ["O", 0.6366, 0.4491, 0.4449], ["O", 0.1587, 0.1988, 0.1517], ["Zr", 0.1587, 0.1652, 0.971]]}, "run_times": ["r²SCAN and HSE06 on the channel's crystal in our DFT code (8 atoms): 52 s on 16 vCPUs (AMD EPYC).", "melt, quench and vibrations of the glass with PET-MAD, 6 runs (107 atoms): 1,983 to 2,077 s each on 4 vCPUs (AMD EPYC).", "r²SCAN relaxation of the glass in our DFT code, 6 runs (107 atoms): 164 to 730 s each on 16 vCPUs (AMD EPYC, Intel Xeon).", "levels of the glass in our DFT code, once with HSE06 and twice with dielectric-dependent PBE0, 6 runs (107 atoms): 337 to 569 s each on 16 vCPUs (Intel Xeon).", "melt and quench of the insulator on the channel with PET-MAD, 10 runs (268 atoms): 1,039 to 1,784 s each on 16 vCPUs (AMD EPYC).", "r²SCAN relaxation of the stack in our DFT code, 10 runs (268 atoms): 367 to 1,084 s each on 16 vCPUs (AMD EPYC, Intel Xeon)."]}